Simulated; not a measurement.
{"formula": "Tl4MgNi4O12", "space_group": "P1", "property": "relaxed structure and formation energy", "method": {"name": "r²SCAN+U (U = 2.4 eV on Ni)", "program": "our DFT code", "known_error": "On oxides and halides with a U in our tests, it missed measured formation enthalpies by 0.03 eV per atom and volumes by 1% on average. Its competing phases and elements may have used any of our builds. Put on one zero, their energies agreed within 0.13 meV per atom in nine of ten, but about one magnetic run in fifty ended in another state."}, "notes": ["A learned potential took the relaxation's first steps, and DFT finished it. No distortion of lower symmetry was looked for, except any that an order of spins or orbitals brings, so the crystal may be unstable against one.", "The values with spin–orbit coupling rest on a further run, with no atom moved and the spins started along c. All the others leave it out. In our tests on six compounds, our DFT code and VASP differed by 0.01 eV per atom on average in the coupling's effect on the formation energy.", "The hull is built from a list of measured and predicted phases of these elements, in the same method. Most of those were relaxed by a learned potential and then loosely by DFT, which in a few left the potential's cell as it was.", "The energies of the metals with a U, and of O₂, F₂ and Cl₂, each have a shift that is fitted to measured formation enthalpies.", "A label such as Tl1 counts that element's sites, in the structure's order.", "The formation energy is relative to hcp Tl, hcp Mg, Ni's fitted energy and O₂'s fitted energy.", "Its gap is called direct or indirect in the zone of the magnetic cell, which is twice as large as the crystal's primitive cell and folds its bands.", "In our tests on oxides of divalent Mn or Ni, the gap in r²SCAN with a U was mostly too narrow, by up to 1.8 eV.", "r²SCAN+U can choose the wrong magnetic order, or give one to a crystal that really has none."], "caution": "Some of these results are doubtful; see the notes after them.", "values": {"formation_energy_eV_per_atom": -1.011, "energy_above_hull_meV_per_atom": 175, "band_gap_eV": 0.54, "gap_is_direct": false, "least_direct_gap_eV": 0.71, "density_g_per_cm3": 8.54, "volume_Å3_per_atom": 11.75, "magnetic_order": "antiferromagnetic", "kind_of_order_is_decided_in_this_method": true, "net_moment_μB_per_formula_unit": 0.0, "formation_energy_with_spin_orbit_eV_per_atom": -0.994, "band_gap_with_spin_orbit_eV": 0.55, "dimensions_of_bonding": 3, "is_polar": true, "nearest_neighbours_Å": {"Ni–O": 1.85, "Mg–O": 1.95, "Tl–O": 2.13}, "neighbours": {"Tl1": "6 O at 2.22 to 2.47 Å [distorted TlO₆ trigonal prism; 2 more O at 2.95 to 3.03 Å]", "Tl2": "6 O (5 at 2.19 to 2.37 and 1 at 2.68 Å) [1 more O at 3.04 Å]", "Tl3": "6 O (4 at 2.18 to 2.21 and 2 at 2.59 to 2.62 Å) [1 more O at 3.06 Å]", "Tl4": "6 O (5 at 2.13 to 2.41 and 1 at 2.77 Å) [1 more O at 3.04 Å]", "Mg": "5 O at 1.95 to 2.16 Å [distorted MgO₅ square pyramid]", "Ni1 and Ni2": "5 O at 1.97 to 2.13 Å", "Ni3": "5 O at 1.85 to 2.11 Å [distorted NiO₅ square pyramid]", "Ni4": "6 O at 1.89 to 2.24 Å [NiO₆ octahedron, uneven bonds, angles 86 to 96°]", "O1 and O6": "1 Ni at 1.96 to 1.99 Å, 1 Mg at 2.01 to 2.13 Å and 2 Tl at 2.19 to 2.30 Å", "O2": "2 Ni at 1.88 and 2.13 Å, 1 Mg at 2.16 Å and 1 Tl at 2.22 Å", "O3": "2 Ni at 1.91 and 2.04 Å (145° apart) and 3 Tl (1 at 2.31, 1 at 2.37 and 1 at 2.62 Å)", "O4": "1 Ni at 1.92 Å, 1 Mg at 1.97 Å and 2 Tl at 2.20 and 2.47 Å", "O5, O7 and O12": "2 Ni at 1.93 to 2.14 Å and 2 Tl at 2.18 to 2.33 Å", "O8": "2 Ni at 2.04 and 2.24 Å and 3 Tl (1 at 2.13, 1 at 2.29 and 1 at 2.59 Å)", "O9": "2 Ni at 1.85 and 2.01 Å (119° apart) and 2 Tl at 2.41 and 2.68 Å", "O10": "2 Ni at 1.95 and 2.06 Å, 1 Mg at 1.95 Å and 1 Tl at 2.25 Å", "O11": "2 Ni at 1.89 and 1.97 Å (134° apart) and 2 Tl at 2.20 and 2.77 Å"}, "shortest_distances_of_other_pairs_Å": {"Mg–Ni": 2.67, "Tl–Mg": 2.8, "Tl–Ni": 2.85, "Ni–Ni": 3.33, "Tl–Tl": 3.39}, "lowest_mixture_of_other_formulas": [{"formula": "Tl2O3", "space_group": "Ia-3", "share_of_atoms": 0.476, "formation_energy_eV_per_atom": -0.872, "structure_is_from": "the Materials Project"}, {"formula": "Ni7O8", "space_group": "Fm-3m", "share_of_atoms": 0.332, "formation_energy_eV_per_atom": -1.166, "structure_is_from": "our own calculations"}, {"formula": "Mg4Ni3O8", "space_group": "I4/mmm", "share_of_atoms": 0.179, "formation_energy_eV_per_atom": -2.152, "structure_is_from": "our own calculations"}, {"formula": "O2", "share_of_atoms": 0.014}], "energy_above_that_mixture_meV_per_atom": 175}, "structure": {"cell": {"a": 5.398, "b": 5.528, "c": 8.385, "alpha": 83.73, "beta": 85.35, "gamma": 84.08}, "sites": [["Tl", "1a", 0, 0, 0], ["Tl", "1a", 0.0156, 0.1905, 0.589], ["Tl", "1a", 0.4631, 0.5225, 0.9842], ["Tl", "1a", 0.5307, 0.6201, 0.517], ["Mg", "1a", 0.0681, 0.8602, 0.3548], ["Ni", "1a", 0.5031, 0.0838, 0.2518], ["Ni", "1a", 0.5005, 0.0868, 0.7857], ["Ni", "1a", 0.9293, 0.4833, 0.2208], ["Ni", "1a", 0.9886, 0.6052, 0.7667], ["O", "1a", 0.1117, 0.5715, 0.5429], ["O", "1a", 0.127, 0.1871, 0.196], ["O", "1a", 0.1731, 0.2987, 0.8246], ["O", "1a", 0.2116, 0.6702, 0.1779], ["O", "1a", 0.28, 0.8101, 0.8234], ["O", "1a", 0.3338, 0.9916, 0.4659], ["O", "1a", 0.5964, 0.132, 0.0153], ["O", "1a", 0.6778, 0.3925, 0.7157], ["O", "1a", 0.7059, 0.3047, 0.352], ["O", "1a", 0.7469, 0.7772, 0.2962], ["O", "1a", 0.7932, 0.8926, 0.6923], ["O", "1a", 0.8496, 0.6227, 0.9846]], "relaxed_in": "r²SCAN+U (U = 2.4 eV on Ni)", "before_relaxation": {"source": "a calculated one from the Alexandria database", "space_group": "P1", "cell": {"a": 5.497, "b": 5.605, "c": 8.548, "alpha": 83.43, "beta": 84.55, "gamma": 83.31}, "sites": [["Tl", "1a", 0, 0, 0], ["Tl", "1a", 0.0218, 0.189, 0.5928], ["Tl", "1a", 0.4673, 0.5271, 0.9812], ["Tl", "1a", 0.5267, 0.6097, 0.5095], ["Mg", "1a", 0.0628, 0.8605, 0.3529], ["Ni", "1a", 0.499, 0.0837, 0.2502], ["Ni", "1a", 0.5037, 0.089, 0.7884], ["Ni", "1a", 0.9282, 0.4818, 0.2182], ["Ni", "1a", 0.9895, 0.6071, 0.7656], ["O", "1a", 0.1118, 0.5694, 0.5393], ["O", "1a", 0.1248, 0.1817, 0.1951], ["O", "1a", 0.1739, 0.296, 0.8224], ["O", "1a", 0.2086, 0.6668, 0.1759], ["O", "1a", 0.2821, 0.8135, 0.823], ["O", "1a", 0.3289, 0.9857, 0.4606], ["O", "1a", 0.5975, 0.1361, 0.0153], ["O", "1a", 0.6755, 0.3956, 0.7129], ["O", "1a", 0.6995, 0.3048, 0.3455], ["O", "1a", 0.7464, 0.7766, 0.2949], ["O", "1a", 0.7953, 0.8982, 0.6928], ["O", "1a", 0.8496, 0.6234, 0.9852]]}}, "notes_on_the_results": {"notes": ["Through its 6 O, each Tl shares a face with 0 to 1 Ni, edges with 1 Tl, 0 to 1 Mg and 1 to 3 Ni, and corners with 4 to 6 Tl (Tl–O–Tl 96 to 155°), 0 to 2 Mg and 4 to 5 Ni. Through its 5 O, Mg shares edges with 2 Tl and 2 Ni, and corners with 4 Tl and 3 Ni. Through its 5 to 6 O, each Ni shares a face with 0 to 1 Tl, edges with 1 to 4 Tl and 0 to 1 Mg, and corners with 3 to 6 Tl, 0 to 1 Mg and 4 to 5 Ni (Ni–O–Ni 119 to 154°).", "No other structure of this formula was found to lie lower.", "Occupations of the d shells' natural orbitals, out of 1 for each spin, with U = 2.4 eV on Ni: Ni1, majority 1.00 × 2, 0.99 × 2, 0.98 and minority 0.99 × 3, 0.18, 0.11; Ni2, majority 1.00 × 2, 0.99 × 2, 0.96 and minority 0.99 × 3, 0.19, 0.12; Ni3, majority 1.00, 0.99 × 2, 0.98, 0.67 and minority 0.99 × 3, 0.36, 0.19; Ni4, majority 1.00 × 3, 0.99, 0.67 and minority 1.00, 0.99 × 2, 0.33, 0.21.", "The electrons with a U may settle in several states, and this is the lowest that a search found in this cell."]}, "run_times": {"relaxation_and_ground_state": ["The learned potential PET-OMat, first guess at the structure, which DFT may not use (21 atoms): 9 s on 4 vCPUs (Intel Xeon).", "Our DFT code, r²SCAN+U single point, 56 runs: from 14 s (21 atoms, 60 k-points, spin-polarised, light settings) to 2.2 min (42 atoms, 96 k-points, spin-polarised) on 16 vCPUs, summing to 34 min.", "Our DFT code, r²SCAN+U search for the lowest filling of the orbitals, 2 runs (21 atoms, 12 k-points, spin-polarised, light settings): 1.7 to 3.3 min each on 4 vCPUs (Intel Xeon).", "Our DFT code, r²SCAN+U search for the lowest filling of the orbitals (42 atoms, 8 k-points, spin-polarised, light settings): 55 s on 16 vCPUs (Intel Xeon).", "Our DFT code, r²SCAN+U relaxation, 5 runs (spin-polarised): from 63 s (21 atoms, 84 k-points, 8 steps) to 3.5 min (42 atoms, 36 k-points, 6 steps) on 16 vCPUs, summing to 10 min.", "Our DFT code, r²SCAN+U single point with band energies, 4 runs (42 atoms, spin-polarised): from 64 s (24 k-points, bands at 13 k-points) to 6.2 min (96 k-points, bands at 144 k-points) on 16 vCPUs, summing to 12 min.", "Our DFT code, r²SCAN+U+SOC single point with band energies (42 atoms, 24 k-points, bands at 13 k-points): 5.4 min on 16 vCPUs (Intel Xeon).", "Together these used 17 vCPU-hours."]}}